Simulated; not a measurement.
{"formula": "Ra4YIr3O12", "space_group": "R-3m", "property": "band gap", "method": {"name": "HSE06, without phonons or spin–orbit coupling", "program": "The DFT code (and the DFT code for the ground state's spin–orbit coupling)", "known_error": "In our one test on a magnet of a 4d or 5d metal HSE06's gap was about 2 eV wider than the measured one, and in 44 magnetic insulators of 3d metals it missed by 0.7 eV on average."}, "notes": ["Whether the gap is direct is judged in the zone of the magnetic cell, which is twice as large as the crystal's primitive cell and folds its bands.", "HSE06 with spin–orbit coupling isn't set up here for magnets.", "Spin–orbit coupling, which is left out, may change this gap.", "An atomic sphere holds only a third to three quarters of a 4d or 5d ion's spin.", "The remaining notes are on the crystal's structure and ground state.", "Nearly all the compounds of Ra from which the hull is built are copies of like elements' compounds, so a missing competing phase is likelier than usual.", "The ground state's two gaps alone don't show whether spin–orbit coupling has inverted the bands.", "Without a U, r²SCAN can turn an insulating oxide or halide with moments into a metal.", "The magnetic orders were compared without spin–orbit coupling, which is strong on Ir, and can change which is lowest.", "r²SCAN can give a metal moments that are too large, or that the real one lacks, and can choose the wrong order."], "caution": "Some of these results are doubtful; see the notes after them.", "values": {"band_gap_eV": 1.03, "gap_type": "direct", "least_direct_gap_eV": 1.03, "band_gap_with_spin_orbit_eV": null, "sizes_of_the_largest_moments_within_atomic_spheres_μB": {"Ir": 0.64, "O": 0.12}}, "structure": {"cell": {"a": 5.977, "c": 29.423}, "sites": [["Ra", "6c", 0, 0, 0.1286], ["Ra", "6c", 0, 0, 0.287], ["Y", "3a", 0, 0, 0], ["Ir", "3b", 0, 0, 0.5], ["Ir", "6c", 0, 0, 0.4137], ["O", "18h", 0.1538, 0.8462, 0.4574], ["O", "18h", 0.1568, 0.8432, 0.6237]], "relaxed_in": "r²SCAN", "starting_structure": "a guess, made by putting other elements into another crystal's structure, with its cell estimated from like compounds, by learned potentials and a fit to DFT's volumes"}, "ground_state": {"method": "r²SCAN", "program": "The DFT code, and the DFT code for spin–orbit coupling, in r²SCAN's locally collinear form", "energy_above_hull_meV_per_atom": 0, "band_gap_eV": 0.0, "band_gap_with_spin_orbit_eV": 0.05, "magnetic_order": "antiferromagnetic"}, "notes_on_the_results": {"notes": ["HSE06 was started in more than one way, since it can stay in whichever state of an open shell it begins with.", "The run that is given began from a filling of the orbitals that a search in PBEsol+U had found, with a U on the d or f orbitals in its semilocal first stage alone.", "It ends 0.7 meV per atom below the state that HSE06 reaches from r²SCAN's moments alone, on the same structure.", "Its orbitals have less symmetry than the structure, which wasn't relaxed in that state.", "A distortion would probably widen the gap, and an edge may lie at only some of the k-points that the structure makes equivalent.", "Another state of the electrons lies only 0.7 meV per atom above this one in HSE06, and has a gap of about 0.9 eV, so the result hangs on a very small difference in energy.", "HSE06 can hold up moments and open a false gap in a compound of a 4d or 5d metal that is really a metal, as many ruthenates and molybdates are.", "The structure was relaxed as a metal's, since r²SCAN leaves it no gap.", "The remaining notes are on the crystal's structure and ground state.", "The crystal's relaxation began in space group C2/m with 20 atoms in the primitive cell, and ended within 0.03 Å of the higher symmetry of space group R-3m.", "The run with the coupling has a gap of 0.05 eV, and the ground state has none without it, where one under 0.05 eV counts as none.", "With spin–orbit coupling, Ir's spin density can point many ways within each atom, and r²SCAN has no unique form for that. The run with it takes the locally collinear form, which follows the spin's direction at each point. The gap and Ir's spin can depend strongly on that choice, and on the code. The projected form, which is the DFT code's default and takes only the spin along one axis, tends to give narrower gaps, and the multicollinear form wider ones. None is known to be the most accurate."]}, "run_times": {"this_property": ["HSE06 single point with band energies, 2 runs (40 atoms, 9 k-points, bands at 3 k-points, spin-polarised): 63 s to 2.1 min each on 32 vCPUs (AMD EPYC).", "PBEsol+U single point, 6 runs (40 atoms, 9 k-points, spin-polarised): 37 s to 4.1 min each on 4 vCPUs (AMD EPYC), summing to 11 min.", "PBEsol+U single point, 2 runs (40 atoms, 9 k-points, spin-polarised): 61 s to 2.8 min each on 16 vCPUs.", "PBEsol+U search for the lowest filling of the orbitals (40 atoms, 9 k-points, spin-polarised, light settings): 4.6 min on 16 vCPUs (AMD EPYC).", "HSE06 single point with band energies (40 atoms, 9 k-points, bands at 14 k-points, spin-polarised): 40 min on 32 vCPUs (Intel Xeon).", "Together these used 26 vCPU-hours."]}}